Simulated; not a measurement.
{"formula": "Ag2AuSbSe4", "space_group": "I-4", "property": "orbital make-up of the electronic states", "method": {"name": "r²SCAN+rVV10, with Löwdin's projections of the states", "program": "our DFT code", "known_error": "In our tests on 61 crystals, our DFT code and VASP agreed within 0.05 eV on a centre and 1 point on a share nine times in ten, but another choice of orbitals often changes a share by 10 to 60% of itself, and typically moves a centre by 0.1 eV, or by 0.3 for an early metal's d and 0.7 for a metal's p."}, "notes": ["Our DFT code projects the states on free atoms' orbitals, made orthogonal by Löwdin's method, and our own script averages over energy, so counts and shares are approximate.", "A shell's centre is the mean energy of the middle 80% of its filled states, over all its element's atoms, and its marks are the means around their 10% and 90% points. Its count includes its share of the bonds, so a formally empty shell has one too.", "Energies are from the Fermi level, and states are counted down to −12 eV, or −17 for Sb 5s, Sb 5p and Se 4p. A shell may have gaps between its marks, so its centre is a mean and needn't be a level. Weight in a distant band can pull a mark far out, and the centre too.", "Densities of states are of both spins, and are converged to about 5%, except beside narrow peaks and in dips. Those at the Fermi level are averaged over about 0.1 eV, so beside a steep edge they take in its tail.", "The rest of the states lies in shells that aren't named, such as most elements' outer s, or in no orbital, as between the atoms. Most metals' empty p shells aren't projected on, so their neighbours' counts and shares take in part of that weight.", "These states are calculated without spin–orbit coupling, which would split Au 5d, Sb 5p and Se 4p.", "The remaining notes are on the crystal's structure and ground state.", "r²SCAN+rVV10 puts Cu's and Ag's filled d levels too high, so such a compound's gap is typically 0.6 to 1.1 eV too narrow, and can close."], "structure": {"cell": {"a": 6.027, "c": 11.864}, "sites": [["Ag", "2a", 0, 0, 0], ["Ag", "2c", 0, 0.5, 0.25], ["Au", "2b", 0, 0, 0.5], ["Sb", "2d", 0, 0.5, 0.75], ["Se", "8g", 0.24, 0.2536, 0.6247]], "relaxed_in": "r²SCAN+rVV10", "starting_structure": "a calculated one from the Alexandria database"}, "values": {"filled_shells": {"Ag 4d": {"electrons_per_atom": 9.8, "centre_eV": -3.79, "lower_mark_eV": -4.9, "upper_mark_eV": -2.1}, "Au 5d": {"electrons_per_atom": 9.7, "centre_eV": -3.59, "lower_mark_eV": -5.1, "upper_mark_eV": -1.3}, "Sb 5s": {"electrons_per_atom": 1.6, "centre_eV": -10.8, "lower_mark_eV": -14.7, "upper_mark_eV": -6.5}, "Sb 5p": {"electrons_per_atom": 2.6, "centre_eV": null, "lower_mark_eV": null, "upper_mark_eV": -2.1}, "Se 4p": {"electrons_per_atom": 4.6, "centre_eV": -3.45, "lower_mark_eV": -5.8, "upper_mark_eV": -0.7}}, "states_at_the_fermi_level_per_eV_per_atom": 0.024, "mean_states_per_eV_per_atom_in_ranges_from_the_fermi_level": {"−1.5 to 0 eV": 0.6, "−0.3 to 0 eV": 0.17, "0 to 0.3 eV": 0.036, "0 to 1.5 eV": 0.17}, "shares_at_the_fermi_level_percent": {"Se 4p": 66, "Au 5d": 15, "Ag 4d": 14, "Sb 5p": 1, "Sb 5s": 1, "the rest": 4}, "states_at_the_fermi_level_per_eV_per_atom_of_its_element": {"Ag 4d": 0.013, "Au 5d": 0.028, "Sb 5s": 0.002, "Sb 5p": 0.002, "Se 4p": 0.032}}, "ground_state": {"method": "r²SCAN+rVV10", "program": "our DFT code", "energy_above_hull_meV_per_atom": 124, "magnetic_order": "none"}, "notes_on_the_results": {"notes": ["Part of Sb 5p lies far down, among the s bands, which pull its lower mark down to −13.7 eV, and can pull its centre too, which comes out at −5.60 eV, so neither is given as a value.", "Within 1.5 eV of the Fermi level the density of states, per eV and atom and averaged over about 0.1 eV, is highest (0.94) at −1.35 eV. It stays above half of that from −1.93 to −0.33 eV, which reaches beyond those 1.5 eV. Within 1.5 eV of the Fermi level it is lowest (0.000) at +1.45 eV."]}, "run_times": {"this_property": ["Our DFT code, r²SCAN+rVV10 single point with density of states (8 atoms, 7×7×7 k-mesh, 12×12×12 k-mesh for the density of states): 42 s on 16 vCPUs (AMD EPYC)."]}}